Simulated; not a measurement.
{"formula": "Fe6AlGe", "space_group": "P4/mmm", "property": "magnetic moments under pressure", "method": {"name": "r²SCAN, from cells of slightly less and more volume with the shape and atoms relaxed, at 0 K", "program": "dft", "known_error": "In our tests of r²SCAN on three strongly magnetic metals, the net moment's fall with pressure was within 12% of the measured one in two of them, but three times too small in YFe₂, and in 29 crystals whose d ln m/d ln V was 1 or more, another meta-GGA found no magnetic order in half, and typically differed by a factor of two in the rest."}, "notes": ["The remaining notes are on the crystal's structure and ground state.", "r²SCAN puts the magnetic metals Cr, Fe and Co too low in energy beside many of their compounds, so one that has been made can seem unstable, most of all where that element is among its competing phases.", "r²SCAN can give a metal moments that are too large, or that the real one lacks, and can choose the wrong order."], "structure": {"cell": {"a": 3.646, "c": 7.302}, "sites": [["Fe", "1a", 0, 0, 0], ["Fe", "1b", 0, 0, 0.5], ["Fe", "4i", 0, 0.5, 0.2503], ["Al", "1c", 0.5, 0.5, 0], ["Ge", "1d", 0.5, 0.5, 0.5]], "relaxed_in": "r²SCAN", "starting_structure": "a calculated one, made by putting other elements into a structure from the Materials Project or the Crystallography Open Database and relaxing it with the learned potential PET-OMat"}, "values": {"log_moment_slope_with_log_volume": 0.78, "hydrostatic_bulk_modulus_GPa": 158}, "ground_state": {"method": "r²SCAN", "program": "dft", "energy_above_hull_meV_per_atom": 5, "magnetic_order": "ferromagnetic"}, "notes_on_the_results": {"notes": ["With 2% less and more volume (steps of 0.02 in ln V), and the shape and atoms relaxed, in the same magnetic order, the pressure changes by +3.31 and −3.03 GPa, which is a bulk modulus of 158 GPa. Each 1% of volume changes a by 0.36% and c by 0.28%.", "The integral of the spin density's size, which is 2.11 μB per atom, changes by −1.59% when squeezed and by +1.53% when stretched, so d ln m/d ln V is 0.78. The net moment changes by −0.190 and +0.186 μB per formula unit."]}, "run_times": {"this_property": ["r²SCAN relaxation in a fixed cell, 5 runs (8 atoms, 968 k-points, spin-polarised): from 15 s (2 steps) to 27 s (3 steps) on 16 vCPUs (AMD EPYC), summing to 94 s."]}}